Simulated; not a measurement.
{"formula": "Ba2MgAs2", "space_group": "Cmc2_1", "property": "electronic permittivity and Born charges", "method": {"name": "HSE06 perturbation theory, with the ions held, on the structure from r²SCAN+rVV10", "program": "dft", "known_error": "In our tests of HSE06 on 19 crystals without moments, the electronic permittivity was typically 2% from the measured one, and at worst 35% too low."}, "notes": ["The indices and the reflectance, at normal incidence, hold well below the gap and above the vibrations, and the polarisability is by Clausius and Mossotti's relation. A single permittivity is a mean over directions, and the single index and the reflectance follow from the mean electronic permittivity. The principal indices are listed lowest first, and the birefringence is their spread.", "Tensors have x along a and y in the plane of a and b, and a Born tensor is that of the atom at its site's listed position, with a row for each direction of the field. An element's sites are numbered in the structure's order.", "The structure's stability wasn't tested in HSE06.", "The remaining notes are on the crystal's structure and ground state.", "The gap in r²SCAN+rVV10 is typically 20 to 30% too narrow, by our tests."], "caution": "Some of these results are doubtful; see the notes after them.", "values": {"electronic_permittivity": 7.85, "refractive_index": 2.8, "principal_refractive_indices": [2.751, 2.821, 2.834], "birefringence": 0.083, "reflectance_below_the_gap": 0.225, "electronic_polarisability_Å3_per_formula_unit": 26.8, "electronic_permittivity_tensor": [[7.96, 0, 0], [0, 7.57, 0], [0, 0, 8.03]], "born_charges_e": [{"site": "Ba1", "mean": 2.22, "tensor": [[2.37, 0, 0], [0, 1.57, -0.07], [0, -0.11, 2.72]]}, {"site": "Ba2", "mean": 2.45, "tensor": [[2.32, 0, 0], [0, 3.02, -0.63], [0, -0.63, 2.0]]}, {"site": "Mg", "mean": 1.77, "tensor": [[2.04, 0, 0], [0, 1.55, -0.06], [0, 0.16, 1.72]]}, {"site": "As1", "mean": -3.18, "tensor": [[-3.39, 0, 0], [0, -3.17, -0.12], [0, -0.06, -2.99]]}, {"site": "As2", "mean": -3.25, "tensor": [[-3.33, 0, 0], [0, -2.97, 0.45], [0, 0.07, -3.45]]}]}, "structure": {"cell": {"a": 4.58, "b": 17.3, "c": 8.138}, "sites": [["Ba", "4a", 0, 0.0422, 0], ["Ba", "4a", 0, 0.2037, 0.3275], ["Mg", "4a", 0, 0.4072, 0.1411], ["As", "4a", 0, 0.168, 0.7135], ["As", "4a", 0, 0.4437, 0.8031]], "relaxed_in": "r²SCAN+rVV10", "starting_structure": "a calculated one from the Open Quantum Materials Database"}, "ground_state": {"method": "r²SCAN+rVV10", "program": "dft", "energy_above_hull_meV_per_atom": 0, "magnetic_order": "none"}, "notes_on_the_results": {"notes": ["Those differ slightly, which adds to the error of any difference between the runs, and can by itself fail a check.", "The field's first k-mesh was too coarse, so HSE06's response is from a finer one.", "Where the gap without exact exchange is narrow or closed, as it is here, HSE06's electronic permittivity can be far off."]}, "run_times": {"this_property": ["HSE06 single point (10 atoms, 24 k-points): 27 s on 16 vCPUs (Intel Xeon).", "HSE06 DFPT permittivity and Born charges with their ground state (10 atoms, 24 k-points): 13 min on 32 vCPUs (AMD EPYC).", "r²SCAN DFPT permittivity and Born charges with their ground state (10 atoms, 24 k-points): 41 s on 16 vCPUs (AMD EPYC).", "r²SCAN DFPT permittivity and Born charges with their ground state (10 atoms, 80 k-points, further k-points of its own for the field's response): 56 s on 16 vCPUs (AMD EPYC).", "HSE06 DFPT permittivity and Born charges with their ground state (10 atoms, 144 k-points, further k-points of its own for the field's response): 3.1 min on 32 vCPUs (AMD EPYC).", "Together these used 9.4 vCPU-hours."]}}